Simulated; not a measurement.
{"formula": "Ba4Sn3O10", "space_group": "I4/mmm", "property": "point defect", "of": {"defect": "Sn on Ba's site", "site": ["Ba", "4e", 0, 0, 0.2969]}, "method": {"name": "r²SCAN supercell at one k-point, searched from several starting structures in PBEsol, relaxed in VASP, given its energies by single points in our DFT code, corrected for its size, and set against HSE06's band edges", "program": "VASP 6.6.1 for the supercells' structures, with our DFT code for their energies, our DFT code for the band edges and the permittivity, and pydefect 0.10.1 for the correction", "known_error": "This sort of defect wasn't checked systematically, but donors' levels deeper than 0.1 eV were 0.4 eV from measured ones on average, and anion vacancies' 0.6 eV; formation energies were 0.5 eV off for Schottky and Frenkel pairs, nearly all in halides, and a like calculation of neutral oxygen vacancies was 0.8 eV off. All those tests but the oxygen vacancies' had VASP's energies for the supercells, and not our DFT code's. The cells weren't relaxed again in our DFT code, which would usually change the energies only slightly."}, "notes": ["The remaining notes are on the crystal's structure and ground state.", "The gap of an oxide of Zn, Cd, In or tetravalent Sn in r²SCAN is often half the real one."], "caution": "Some of these results are doubtful; see the notes after them.", "structure": {"cell": {"a": 4.143, "c": 29.83}, "sites": [["Ba", "4e", 0, 0, 0.2969], ["Ba", "4e", 0, 0, 0.4313], ["Sn", "2a", 0, 0, 0], ["Sn", "4e", 0, 0, 0.1387], ["O", "4c", 0, 0.5, 0], ["O", "4e", 0, 0, 0.0692], ["O", "4e", 0, 0, 0.2078], ["O", "8g", 0, 0.5, 0.1379]], "relaxed_in": "r²SCAN", "starting_structure": "a calculated one from the Alexandria database"}, "values": {"host_band_gap_eV": 3.13, "stable_charges": [2, 0], "further_charges_may_be_stable": true, "transition_levels": [{"charges": "+2/0", "above_valence_band_eV": 2.11, "below_conduction_band_eV": 1.02}], "formation_energy_with_fermi_level_at_valence_band_top_eV": {"+2": -2.39, "0": 1.82}, "formation_energy_with_fermi_level_in_mid_gap_eV": 0.74, "growth_for_these_energies": {"favours_the_defect": "most", "chemical_potentials_from_elements_at_0_K_eV": {"Sn": 0.0, "Ba": -2.84}, "in_equilibrium_with": ["elemental Sn", "solid BaSnO₃ from the Materials Project"]}, "opposite_growth": {"chemical_potentials_from_elements_at_0_K_eV": {"Sn": -4.13, "Ba": -4.89}, "in_equilibrium_with": ["O₂ gas at 1000 K and 1 bar", "solid Ba₃Sn₂O₇ from the Materials Project"], "adds_to_formation_energy_eV": 2.07}}, "ground_state": {"method": "r²SCAN", "program": "our DFT code", "energy_above_hull_meV_per_atom": 0, "magnetic_order": "none"}, "notes_on_the_results": {"notes": ["Charges from +2 to 0 were calculated, in a supercell of 85 atoms whose images lie 9.3 Å apart. There, at one mean-value k-point, away from Γ, VASP relaxed 13 defect structures with PBEsol, and then, with r²SCAN, the best at each charge that the defect held. A relaxation stops, often at its first step in the second functional, once it is predicted to gain under 4 meV more in the first or 8 meV in the second, and that gain is counted. One that runs out of steps may have up to 50 meV left. The size correction (after Kumagai and Oba) uses a static permittivity of 14.9 to 18.6 by axis. Of two sites it is on the one that is lowest at a charge of +2, by 1.35 eV in PBEsol. Its other charges were started only there, and on another site its levels may differ.", "Aligned by the mean electrostatic potential, HSE06's valence-band top lies 0.82 eV below r²SCAN's, and its conduction-band bottom 0.14 eV above r²SCAN's, whose gap is 2.17 eV with the supercell's settings. These values leave out spin–orbit coupling, which hardly changes the ground state's gap. Unless it is said below, a deep level stays put while those edges move, so its depth changes by that edge's shift.", "The formation energies and levels are from single points in our DFT code with r²SCAN, at the same k-point, on the structures that VASP relaxed: the perfect cell's and the defect's at charges of +2, +1 and 0, and also as the trapped electron distorts it. The elements' energies are our DFT code's too, as the chemical potentials are. The structures, the spins, the orbitals that decide which states count and the relaxation that follows a capture are VASP's. So are r²SCAN's own gap and band edges above.", "The level (+2/0) takes more than one electron at once, but there the charge +1 lies 0.03 eV higher with its electron self-trapped (and its self-interaction taken out), so near that a negative U isn't shown.", "At a charge of +2, it has 6 O at 1.97 to 2.27 Å, where Ba had 9 O at 2.66 to 2.93 Å (of which 3 O are now 3.40 to 3.70 Å away), and lies 0.7 Å off the site, and one O atom has moved 1.0 Å towards the defect's site. At a charge of 0, it has 4 O at 2.34 Å, where Ba had 9 O at 2.66 to 2.93 Å (of which 5 O are now 3.18 to 3.23 Å away), and lies 0.5 Å off the site.", "The following capture's numbers are only for information, and aren't settled, since one of its two states is never stable. At a charge of +1 the defect can capture a hole from the valence-band top, which frees 2.14 eV. The atoms then move, by 7.6 amu^½ Å in mass-weighted distance, and give 1.52 eV to phonons, so the emission peaks at 0.63 eV. Of that relaxation, 0.38 eV is the correction for the cell's size, mostly for the ions' polarisation beyond it. The motion and its forces are only those within the cell. By the forces that set off that motion, the phonons' mean energy is 30 meV, and so the Huang–Rhys factor is 51. That makes the band 0.50 eV wide at half its height in the cold, and 0.69 eV at 300 K. The two states' parabolas cross 0.06 eV up, which is the classical barrier to capture without light. Any error in HSE06's gap passes into these energies. This capture is at the level (+2/+1), 2.14 eV above the valence-band top and 0.99 eV below the conduction-band bottom. That isn't among the levels above, since the state at a charge of +1 misses being stable by 0.03 eV where it comes nearest. In that state the electron traps itself. 37% of its orbital is on one Sn, with 33% in all on four O nearby. The Sn's 6 bonds to O, of 1.97 to 2.27 Å, change by between −0.09 and +0.88 Å. The Sn moves 0.41 Å relative to those neighbours.", "No run was made at a negative charge, since the search stops where PBEsol shows no level of the defect's own for more electrons, so such a state isn't ruled out.", "With the Fermi level at the valence-band top, the formation energy is −0.25 eV at a charge of +1. By these runs that charge is never stable.", "O₂ is taken as no richer than at 1000 K and 1 bar, and all else is at 0 K. With the Fermi level less than 1.20 eV above the valence-band top its energy is below zero, so it would form until it had pushed the Fermi level back.", "Only the nearest neighbours are listed, so longer bonds may be left out. HSE06 often makes so wide a gap too narrow, by a few tenths of an eV or, in the widest, by over 2 eV, so levels may lie further from one edge or both than is given, and one just inside the true gap may be missed. The edges' error also passes into the formation energies of charged states, and of those with a shallow or localised carrier."]}, "run_times": {"this_property": ["Our DFT code, r²SCAN single point, 6 runs: from 8 s (17 atoms, 49 k-points) to 78 s (85 atoms, 1 k-point, spin-polarised, charged cell) on 4 vCPUs, summing to 3.8 min.", "Our DFT code, HSE06 single point with band energies (17 atoms, 49 k-points, bands at 2 k-points): 71 s on 16 vCPUs (AMD EPYC).", "Our DFT code, r²SCAN single point with band energies, 2 runs (17 atoms, 81 k-points): 13 s (bands at 4 k-points) and 15 s (bands at 15 k-points) on 4 vCPUs.", "Our DFT code, r²SCAN DFPT Γ-point phonons, permittivity and Born charges with their ground state (17 atoms, 81 k-points, further k-points of its own for the field's response): 46 s on 16 vCPUs (AMD EPYC).", "pydefect, finite-size charge corrections, 15 runs: 1 to 5 s each on 4 vCPUs (AMD EPYC), summing to 41 s.", "Its runs, timed or not, include those on the perfect crystal, and any on an element, but not those behind its hull of competing phases."]}}